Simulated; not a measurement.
{"material": "amorphous SiO₂/largely crystalline HfO₂ with an oxide layer of 75% Al and 25% Eu", "family": "dipole layers between amorphous silica and largely crystalline hafnia", "design": {"dopant": "Eu", "codopant": "Al", "share": 75}, "added_cations_1e14_per_cm2": {"Al": 5.44, "Eu": 1.81}, "method": "Learned potentials made this structure. NEP89 quenched the two films, and PET-MAD relaxed them, and then, with every mass set to 25 u, melted the middle of the stack at 5000 K, held it at 3200 K for 4.5 ps, cooled it to 1400 K in 9 ps and then to 100 K, and relaxed it. r²SCAN in VASP at 420 eV (PAW, Γ point, dipole correction) then relaxed it for up to 12 steps, towards 0.12 eV/Å. Atoms tagged 0 stayed where the potentials put them, and those tagged 2 moved as one body. A threshold shift is the vacuum step of a blank, which is the same stack with a layer of HfO₂, less this stack's. The learned potential is poor for open 4f shells, so it melted Y in place of Eu, and only the DFT relaxation tells the two apart. There Eu is trivalent, with its 4f electrons held in the core, so their levels are left out of the gap. Our DFT code has no PAW file of Eu, Gd or Yb with 4f in the core, so VASP calculated these cells. The undoped ones are our DFT code's.", "check_against_measurements": "This method missed its check: for six elements, differences between mean shifts were 0.32 V off, where 0.25 was allowed and predicting no change gives 0.44. That supports a large change's direction, and not its size. The other quantities are unchecked. Measured with Al alone, in other stacks: +40 mV for each 10¹⁴/cm² (Suarez-Segovia et al., IEEE Electron Device Letters), and +0.12 V for 0.56 nm of its oxide (Zheng et al., IEEE Transactions on Electron Devices, 2022). No measured shift was compared for Eu.", "limits": "There is no silicon channel, gate metal or fixed charge, and the layer was put at the interface by hand. The potentials have no explicit long-range electrostatics. PET-MAD's energies favour large dipoles more than r²SCAN's do, so it probably exaggerates differences between layers. The slab's free faces can set its gap. The melt's height is fixed by an assumed volume for each oxide, which the added thickness mostly repeats.", "note": "This is one small glass. Its step scatters from glass to glass by 0.6 to 1.2 V, depending on the layer, so only the mean of many is a prediction. A state's shares are of its weight inside VASP's PAW spheres, and another division would give other shares.", "zero_of_the_shifts": "The blank only adds HfO₂ to HfO₂, which should shift nothing, yet its vacuum step lies 0.26 ± 0.05 V from that of the stack with no layer, for an unknown cause. So the zero of these shifts is unsure by about that much, and those from the blank were mostly more negative than the measured ones.", "threshold_shift_of_all_cells_V": {"mean": 0.061, "standard_error": 0.088, "cells": 125, "mean_from_the_stack_with_no_layer": 0.329}, "r2SCAN": {"vacuum_step_hafnia_less_silica_eV": 0.405, "slab_gap_eV": 2.667, "highest_filled_state_shares": {"Si": 0.0, "O": 0.94, "Hf": 0.02, "Al": 0.01, "Eu": 0.02}, "lowest_empty_state_shares": {"Si": 0.41, "O": 0.58, "Hf": 0.0, "Al": 0.0, "Eu": 0.01}, "threshold_shift_V": -1.367, "largest_force_left_eV_per_angstrom": 0.045, "dopants": {"Al": {"effective_coordination_number": 4.26, "oxygen_bond_angstrom": 1.802, "share_of_its_oxygens_on_Si": 0.33, "share_of_its_oxygens_on_Hf": 0.52}, "Eu": {"effective_coordination_number": 5.29, "oxygen_bond_angstrom": 2.313, "share_of_its_oxygens_on_Si": 0.42, "share_of_its_oxygens_on_Hf": 0.33}}, "Si_O_Si_bridges": 42, "oxygens_on_one_Si": 11, "O_O_bonds": 0}, "structure_from_the_learned_potentials": {"cell_angstrom": [10.5, 10.5, 29.0], "elements": "Si O Si O O Si Si O Si O O O O Si O Si O O O O Si O Si O O Si Si Si O O O O Si O O Si O O O Si O O O Si O Si O O O O O O O Si Si O O O O O O O Si Si Si O Si O O Si O O Hf Hf Hf Hf Hf O O O Hf Hf O Hf Hf O O O O O O Hf O O O O O O Hf Hf O Hf O O O O O O Hf O O O Hf O Hf O Hf Hf O O O O O Hf O Hf O O O O O Hf Hf O Hf Hf O O O O O O O O Al Eu O Eu O Al O O O O O O Al Al O Al O Al O O", "tags": "11110010100100000000010111100001010100101010001010110011000111111111001122212222211122112112121211111212111212122212112122121212122112212111212211111111111111111111", "positions_angstrom": [[7.93, 5.199, 8.925], [5.268, 3.52, 11.364], [2.697, 3.668, 13.346], [0.655, 7.324, 12.775], [0.617, 8.298, 5.889], [5.634, 7.336, 8.569], [8.714, 4.2, 11.87], [6.863, 6.361, 9.019], [9.876, 6.669, 13.618], [8.092, 10.269, 7.965], [0.619, 5.64, 6.024], [4.784, 7.941, 9.776], [3.835, 1.949, 5.398], [0.667, 4.243, 6.855], [4.625, 6.351, 7.743], [8.202, 0.136, 6.371], [4.425, 3.103, 7.64], [7.179, 9.641, 5.559], [0.771, 4.534, 8.453], [8.822, 2.155, 8.599], [4.677, 1.736, 8.478], [8.114, 4.572, 10.402], [8.435, 2.931, 7.232], [2.338, 9.214, 9.932], [7.415, 4.028, 12.916], [3.538, 8.32, 10.705], [4.344, 2.2, 11.476], [1.352, 7.004, 6.485], [7.817, 1.752, 6.248], [5.42, 7.312, 5.397], [9.778, 3.491, 6.532], [6.967, 10.499, 16.081], [3.579, 0.453, 6.041], [9.724, 0.365, 12.685], [2.006, 3.444, 6.422], [4.905, 10.004, 12.973], [9.753, 10.49, 5.89], [1.272, 7.04, 8.118], [4.096, 9.313, 11.769], [5.799, 8.831, 5.963], [5.032, 1.038, 12.423], [2.869, 7.014, 5.936], [2.926, 2.577, 12.149], [7.788, 0.97, 9.013], [6.238, 1.427, 8.802], [0.658, 9.84, 6.386], [9.284, 6.045, 8.562], [2.009, 0.063, 5.832], [0.636, 6.083, 10.527], [0.725, 9.852, 7.995], [8.235, 0.661, 10.529], [6.407, 9.348, 13.181], [3.978, 0.544, 7.619], [3.627, 3.347, 6.244], [1.528, 6.297, 11.879], [0.377, 0.671, 10.33], [5.976, 8.555, 7.556], [4.214, 4.76, 5.645], [7.401, 4.099, 7.755], [6.908, 4.366, 15.55], [9.515, 5.39, 12.589], [3.974, 1.693, 9.943], [7.759, 3.447, 14.537], [0.355, 5.987, 8.981], [9.568, 1.176, 11.364], [5.9, 6.238, 13.173], [1.169, 10.133, 9.482], [1.935, 4.944, 12.633], [4.566, 9.791, 5.481], [4.319, 6.324, 6.141], [4.223, 4.183, 13.829], [2.88, 7.016, 11.329], [6.835, 4.41, 22.071], [9.423, 2.657, 23.17], [4.172, 9.659, 23.162], [5.419, 2.667, 19.424], [9.425, 9.656, 23.167], [8.276, 0.91, 23.595], [5.426, 6.158, 21.587], [2.705, 6.159, 21.782], [1.589, 4.41, 22.074], [5.164, 6.003, 19.351], [6.87, 2.603, 17.974], [10.431, 2.723, 19.403], [9.422, 6.155, 23.169], [5.466, 4.412, 23.546], [6.64, 6.119, 17.897], [9.183, 6.203, 17.884], [0.216, 7.912, 23.536], [1.327, 8.08, 19.887], [1.355, 4.395, 19.775], [1.589, 7.91, 22.066], [1.242, 10.063, 18.028], [8.275, 4.41, 23.598], [1.302, 2.363, 17.812], [0.216, 4.405, 23.543], [8.57, 7.654, 13.652], [1.314, 1.065, 20.017], [2.483, 8.423, 18.082], [2.671, 4.158, 18.186], [4.063, 7.692, 19.317], [6.838, 7.904, 22.067], [10.467, 6.294, 15.043], [2.702, 2.662, 21.786], [3.698, 2.301, 18.363], [4.087, 8.786, 16.686], [9.317, 4.441, 19.685], [0.178, 2.652, 21.588], [7.941, 4.46, 18.16], [7.956, 6.156, 21.776], [6.159, 0.825, 19.912], [5.423, 2.668, 21.586], [6.839, 0.91, 22.068], [2.702, 9.66, 21.774], [10.347, 9.754, 19.444], [5.465, 0.911, 23.535], [8.266, 1.003, 17.386], [5.229, 9.448, 19.543], [8.276, 7.902, 23.595], [1.494, 4.54, 16.477], [7.951, 2.661, 21.781], [3.026, 7.913, 23.593], [9.26, 1.065, 19.308], [4.173, 2.661, 23.172], [9.358, 7.899, 19.804], [1.586, 0.909, 22.068], [1.654, 8.23, 16.16], [3.025, 0.908, 23.593], [6.332, 9.038, 17.96], [0.174, 9.661, 21.582], [5.466, 7.91, 23.539], [7.928, 7.785, 18.394], [0.326, 2.926, 15.852], [3.025, 4.413, 23.603], [4.174, 6.16, 23.172], [0.099, 6.24, 19.396], [5.425, 9.655, 21.579], [1.585, 6.474, 17.961], [6.644, 4.386, 19.852], [6.624, 7.772, 20.011], [0.181, 6.155, 21.589], [4.088, 4.357, 19.79], [0.216, 0.904, 23.542], [7.948, 9.657, 21.785], [5.608, 4.575, 12.709], [8.289, 0.082, 14.262], [9.514, 2.793, 11.605], [5.122, 5.744, 15.588], [8.913, 9.533, 17.907], [2.351, 1.001, 18.546], [3.555, 10.227, 18.893], [4.166, 5.343, 17.515], [3.12, 6.614, 15.04], [9.363, 3.074, 17.53], [1.756, 2.935, 14.427], [7.347, 1.937, 14.308], [3.152, 8.391, 15.228], [1.466, 6.353, 16.0], [9.348, 3.627, 14.758], [6.805, 7.641, 13.708], [4.02, 9.627, 14.274], [5.787, 9.183, 16.3], [6.246, 7.734, 15.389], [9.601, 1.068, 15.914]]}, "structure_after_r2SCAN": {"cell_angstrom": [10.5, 10.5, 29.0], "elements": "Si O Si O O Si Si O Si O O O O Si O Si O O O O Si O Si O O Si Si Si O O O O Si O O Si O O O Si O O O Si O Si O O O O O O O Si Si O O O O O O O Si Si Si O Si O O Si O O Hf Hf Hf Hf Hf O O O Hf Hf O Hf Hf O O O O O O Hf O O O O O O Hf Hf O Hf O O O O O O Hf O O O Hf O Hf O Hf Hf O O O O O Hf O Hf O O O O O Hf Hf O Hf Hf O O O O O O O O Al Eu O Eu O Al O O O O O O Al Al O Al O Al O O", "tags": "11110010100100000000010111100001010100101010001010110011000111111111001122212222211122112112121211111212111212122212112122121212122112212111212211111111111111111111", "positions_angstrom": [[7.919, 5.186, 8.948], [5.217, 3.53, 11.351], [2.662, 3.637, 13.362], [0.604, 7.318, 12.752], [0.617, 8.298, 5.889], [5.634, 7.336, 8.569], [8.658, 4.163, 11.872], [6.863, 6.361, 9.019], [9.805, 6.657, 13.56], [8.092, 10.269, 7.965], [0.619, 5.64, 6.024], [4.753, 7.914, 9.764], [3.835, 1.949, 5.398], [0.667, 4.243, 6.855], [4.625, 6.351, 7.743], [8.202, 0.136, 6.371], [4.425, 3.103, 7.64], [7.179, 9.641, 5.559], [0.771, 4.534, 8.453], [8.822, 2.155, 8.599], [4.677, 1.736, 8.478], [8.044, 4.519, 10.403], [8.435, 2.931, 7.232], [2.27, 9.137, 9.937], [7.365, 3.992, 12.92], [3.521, 8.323, 10.708], [4.301, 2.206, 11.477], [1.352, 7.004, 6.485], [7.817, 1.752, 6.248], [5.42, 7.312, 5.397], [9.778, 3.491, 6.532], [6.807, 10.525, 16.041], [3.579, 0.453, 6.041], [9.752, 0.334, 12.67], [2.006, 3.444, 6.422], [4.856, 10.012, 12.936], [9.753, 10.49, 5.89], [1.272, 7.04, 8.118], [4.085, 9.424, 11.652], [5.799, 8.831, 5.963], [4.979, 1.071, 12.457], [2.869, 7.014, 5.936], [2.868, 2.58, 12.124], [7.788, 0.97, 9.013], [6.238, 1.427, 8.802], [0.658, 9.84, 6.386], [9.29, 6.027, 8.623], [2.009, 0.063, 5.832], [0.722, 6.073, 10.53], [0.725, 9.852, 7.995], [8.227, 0.644, 10.524], [6.339, 9.319, 13.107], [3.978, 0.544, 7.619], [3.627, 3.347, 6.244], [1.548, 6.297, 11.922], [0.356, 0.676, 10.309], [5.976, 8.555, 7.556], [4.214, 4.76, 5.645], [7.401, 4.099, 7.755], [6.923, 4.271, 15.581], [9.451, 5.396, 12.518], [3.966, 1.687, 9.936], [7.741, 3.362, 14.517], [0.373, 5.983, 9.006], [9.559, 1.163, 11.368], [5.871, 6.215, 13.131], [1.144, 10.112, 9.494], [1.919, 4.936, 12.664], [4.566, 9.791, 5.481], [4.319, 6.324, 6.141], [4.2, 4.123, 13.826], [2.909, 7.045, 11.43], [6.59, 4.357, 21.97], [9.177, 2.604, 23.069], [3.927, 9.606, 23.061], [5.236, 2.615, 19.358], [9.179, 9.603, 23.066], [8.03, 0.857, 23.494], [5.18, 6.105, 21.486], [2.459, 6.106, 21.681], [1.343, 4.357, 21.973], [4.958, 5.952, 19.285], [6.703, 2.547, 17.931], [10.227, 2.681, 19.333], [9.176, 6.102, 23.068], [5.221, 4.359, 23.445], [6.412, 6.081, 17.785], [8.962, 6.157, 17.809], [-0.03, 7.859, 23.435], [1.114, 8.036, 19.796], [1.138, 4.345, 19.683], [1.343, 7.857, 21.965], [1.041, 9.998, 17.956], [8.029, 4.357, 23.497], [1.132, 2.3, 17.752], [-0.03, 4.352, 23.442], [8.513, 7.665, 13.578], [1.103, 1.01, 19.931], [2.293, 8.378, 18.011], [2.505, 4.062, 18.168], [3.869, 7.643, 19.21], [6.592, 7.852, 21.966], [10.365, 6.251, 14.981], [2.456, 2.609, 21.685], [3.514, 2.227, 18.332], [3.981, 8.699, 16.611], [9.108, 4.388, 19.584], [-0.068, 2.599, 21.487], [7.747, 4.413, 18.054], [7.711, 6.103, 21.675], [5.943, 0.774, 19.827], [5.177, 2.615, 21.485], [6.593, 0.857, 21.967], [2.456, 9.607, 21.673], [10.144, 9.69, 19.364], [5.219, 0.858, 23.434], [8.103, 0.984, 17.347], [5.026, 9.394, 19.457], [8.03, 7.849, 23.494], [1.334, 4.492, 16.464], [7.706, 2.608, 21.68], [2.78, 7.86, 23.492], [9.075, 1.021, 19.229], [3.927, 2.608, 23.071], [9.15, 7.843, 19.71], [1.341, 0.856, 21.967], [1.537, 8.205, 16.063], [2.78, 0.855, 23.492], [6.172, 9.042, 17.905], [-0.071, 9.608, 21.481], [5.22, 7.857, 23.438], [7.725, 7.747, 18.318], [0.242, 2.863, 15.833], [2.779, 4.36, 23.502], [3.928, 6.107, 23.071], [-0.123, 6.192, 19.304], [5.179, 9.602, 21.478], [1.347, 6.474, 17.872], [6.427, 4.356, 19.744], [6.404, 7.711, 19.912], [-0.064, 6.102, 21.488], [3.877, 4.306, 19.738], [-0.03, 0.852, 23.441], [7.703, 9.604, 21.684], [5.573, 4.548, 12.716], [8.322, -0.068, 14.285], [9.488, 2.78, 11.593], [5.077, 5.738, 15.64], [8.72, 9.488, 17.838], [2.152, 0.924, 18.479], [3.362, 10.158, 18.784], [3.959, 5.273, 17.483], [3.007, 6.55, 15.001], [9.191, 3.034, 17.448], [1.722, 2.894, 14.436], [7.362, 1.855, 14.228], [3.045, 8.329, 15.16], [1.344, 6.307, 15.963], [9.335, 3.566, 14.662], [6.742, 7.633, 13.656], [3.942, 9.549, 14.191], [5.658, 9.186, 16.243], [6.233, 7.764, 15.344], [9.513, 1.014, 15.926]]}, "run_times": ["melt and quench of 2 cells with the learned potential PET-MAD, 64 runs (164 atoms): 3,118 to 6,490 s each on 4 vCPUs (AMD EPYC).", "r²SCAN relaxation in VASP, 128 runs (164 atoms): 824 to 10,440 s each on 16 vCPUs (AMD EPYC, Intel Xeon).", "HSE06 single point in VASP, 4 runs (164 atoms): 1,146 to 2,116 s each on 16 vCPUs (AMD EPYC)."]}